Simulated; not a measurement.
{"formula": "KAu4In6", "space_group": "P-6m2", "property": "Mössbauer parameters", "of": {"nucleus": "197Au"}, "method": {"name": "r²SCAN", "program": "dft", "known_error": "Those of linear gold(I) were 11 to 38% too small, and those of square-planar gold(III) up to 1.9 mm/s off, most of all where the measured one is near zero."}, "notes": ["Spin–orbit coupling is left out, which can move the gradients at and beside Au and In. In our tests it moved some heavy elements' by next to nothing, and Bi's in Bi₂Se₃ by over half.", "The line was fitted to shifts from −1.47 to +2.45 mm/s, so one outside that range may be further off."], "caution": "Some of these results are doubtful; see the notes after them.", "structure": {"cell": {"a": 8.132, "c": 4.477}, "sites": [["K", "1a", 0, 0, 0], ["Au", "1c", "1/3", "2/3", 0], ["Au", "3k", 0.7963, 0.2037, 0.5], ["In", "3j", 0.5345, 0.4655, 0], ["In", "3k", 0.1959, 0.8041, 0.5]], "relaxed_in": "r²SCAN", "starting_structure": "a measured one from the Crystallography Open Database"}, "values": {"sites": {"Au1": {"isomer_shift_mm_per_s": null, "quadrupole_splitting_mm_per_s": -0.31}, "Au2": {"isomer_shift_mm_per_s": null, "quadrupole_splitting_mm_per_s": 0.45, "Vzz_1e21_V_per_m2": 3.93, "asymmetry": 0.69, "Vzz_axis": "at right angles to c"}}}, "ground_state": {"method": "r²SCAN", "program": "dft", "energy_above_hull_meV_per_atom": 7, "magnetic_order": "none"}, "notes_on_the_results": {"notes": ["The parameters are for atoms at rest. Velocities are for the γ ray of 77.3 keV. The splitting has the sign of eQVzz, for the ground level's tabulated quadrupole moment Q of +547 mb (Stone, IAEA, INDC(NDS)-0833, 2021). A site's number counts its element's sites in the structure's order.", "At Au1 the isomer shift comes out as +3.60 mm/s.", "At Au1, a coarser mesh of k-points changes the quadrupole splitting by 0.09 mm/s.", "So its gradient, in 10²¹ V/m², isn't given as a value: Vzz = −2.95 along c and η = 0.", "At Au2 the isomer shift comes out as +3.32 mm/s.", "At Au2, a coarser mesh of k-points changes the quadrupole splitting by 0.06 mm/s.", "By Löwdin's projections in the DFT code, Au1's d orbitals hold 9.59 electrons, and dxy + dx²−y² − (dxz + dyz)/2 − dz² is +0.01, with z along the axis of Vzz; Au2's d orbitals hold 9.67 electrons, and dxy + dx²−y² − (dxz + dyz)/2 − dz² is −0.05, with z along the axis of Vzz. These counts move charge from anions to cations, so they compare only between sites with like neighbours, and to about 0.03 electron. A positive imbalance makes Vzz more positive, but uneven p orbitals, which aren't counted, often outweigh it.", "The isomer shift is against a source in Pt, from the density at the nucleus by a straight line that is fitted to the measured shifts of 12 sites. It misses those by nearly a fifth of their range, so the shift isn't given as a value."]}, "run_times": {"this_property": ["r²SCAN single point with electric field gradients (11 atoms, 896 k-points): 82 s on 4 vCPUs (Intel Xeon).", "r²SCAN single point with electric field gradients on a coarser k-mesh as a check (11 atoms, 396 k-points): 27 s on 4 vCPUs (Intel Xeon).", "r²SCAN single point (11 atoms, 396 k-points): 40 s on 4 vCPUs (AMD EPYC).", "Together these used 9.9 vCPU-minutes."]}}